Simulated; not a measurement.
{"formula": "Cd4Te2SeS", "space_group": "I-42m", "property": "Pockels effect", "method": {"name": "r²SCAN perturbation theory for χ⁽²⁾, the Raman tensors and the Born charges, and r²SCAN+rVV10 finite displacements for the vibrations at Γ, in a clamped cell at 0 K and at low optical frequency", "program": "The DFT code, with our own scripts for combining those by Veithen, Gonze and Ghosez's formula", "known_error": "In our tests on three crystals whose gaps in r²SCAN are under 1.5 eV, CdSe's r was 0.9 times the measured one, GaAs's 1.4 times, and CuCl's had the wrong sign."}, "notes": ["r is in Voigt's notation, with x, y and z along a, b and c. Symmetry gives the entries that aren't listed, and all change sign in the inverted crystal.", "Each largest value is over all polarisations of the light and directions of the field. The field's sense, which isn't given, is the one that makes r positive, and its parts' signs follow that.", "A field E changes the refractive index n by −n³rE/2.", "The values leave out spin–orbit coupling.", "The remaining notes are on the crystal's structure and ground state.", "Without spin–orbit coupling, a narrow gap in r²SCAN+rVV10 of a compound of Sb, Te, Hg or Tl can be too wide as well as too narrow.", "With spin–orbit coupling a gap in r²SCAN+rVV10 is usually too narrow, so it needn't be nearer the real one than the gap without."], "structure": {"cell": {"a": 6.262, "c": 12.422}, "sites": [["Cd", "8i", 0.2426, 0.2426, 0.3871], ["Te", "4d", 0, 0.5, 0.25], ["Se", "2a", 0, 0, 0], ["S", "2b", 0, 0, 0.5]], "relaxed_in": "r²SCAN+rVV10", "starting_structure": "a calculated one from the Alexandria database"}, "values": {"largest_r_pm_per_V": 4.71, "largest_n3r_pm_per_V": 85.2, "largest_n3r_over_the_permittivity_along_the_field_pm_per_V": 8.28, "of_the_largest_r": {"light_polarised": "at θ = 53° from z and φ = 45° from x", "field": "at θ = 58° from z and φ = 45° from x", "electrons_part_pm_per_V": 3.86, "ions_part_pm_per_V": 0.85, "clamped_permittivity_along_the_field": 10.3, "vibrations_that_give_most": [{"frequency_cm-1": 254, "part_pm_per_V": 0.21, "kinetic_energy": "89% on S"}, {"frequency_cm-1": 149, "part_pm_per_V": 0.15, "kinetic_energy": "53% on Te and 46% on Cd"}, {"frequency_cm-1": 146, "part_pm_per_V": 0.15, "kinetic_energy": "64% on Te, 22% on Cd and 13% on Se"}]}, "r_pm_per_V": {"r41": -4.15, "r63": -3.92}, "electrons_parts_pm_per_V": {"r41": -3.35, "r63": -3.33}, "ions_parts_pm_per_V": {"r41": -0.8, "r63": -0.59}, "refractive_indices_for_light_polarised": {"across c": 2.627, "along c": 2.622}}, "ground_state": {"method": "r²SCAN+rVV10", "program": "dft", "energy_above_hull_meV_per_atom": 26, "magnetic_order": "none"}, "notes_on_the_results": {"notes": ["The electrons' response keeps r²SCAN's own gap, which is about 1.0 eV on its k-mesh, though a mesh can miss the band edges. The cell is clamped, as above its acoustic resonances, so the part that a piezoelectric strain adds is left out.", "The product n³r is largest for about the same light and field as r.", "The ratio of n³r to the clamped permittivity along the field is largest for about the same light and field as r."]}, "run_times": {"this_property": ["r²SCAN DFPT Raman tensors and χ⁽²⁾ with their ground state (8 atoms, 4×4×4 k-mesh, 10×10×10 k-mesh for the density and further k-points of its own for the field's response): 7.4 min on 16 vCPUs (AMD EPYC).", "r²SCAN+rVV10 finite-difference Γ-point phonons with their ground state (8 atoms, 5×5×5 k-mesh): 50 s on 16 vCPUs (AMD EPYC).", "r²SCAN DFPT permittivity and Born charges with their ground state (8 atoms, 5×5×5 k-mesh, 9×9×9 k-mesh for the density and further k-points of its own for the field's response): 2.9 min on 4 vCPUs (Intel Xeon 6975P-C).", "Together these used 2.4 vCPU-hours."]}}